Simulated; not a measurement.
{"formula": "Sr(PF6)2", "space_group": "P-4m2", "property": "infrared spectrum", "method": {"name": "r²SCAN+rVV10, from the harmonic vibrations at Γ and the Born charges, with the response to a field in r²SCAN", "program": "dft", "known_error": "In our tests of r²SCAN on 200 measured infrared and Raman lines of 41 crystals, half of the frequencies were within 1.6% and nine in ten within 7%, soft ones worst, but no intensity was compared with a measurement."}, "notes": ["By symmetry, the optical modes are 6A1 + 3B1, seen in Raman spectra alone; 6B2 + 12E, seen in both Raman and infrared spectra; and 3A2, seen in neither.", "Only a few kinds of bond are examined in naming a mode's motion, so it may also stretch others.", "The lines are at their harmonic, transverse frequencies. Stability away from Γ wasn't calculated. Intensities are areas, averaged over directions and for a mole of the formula as it's written. A relative one has the largest as 100, and is null where symmetry forbids the line. Brackets give the direction of the field that is absorbed. Only the main shares of the kinetic energy are given.", "The remaining notes are on the crystal's structure and ground state.", "The gap of a halide in r²SCAN+rVV10 is typically 25 to 35% too narrow, by our tests."], "caution": "Some of these results are doubtful; see the notes after them.", "values": {"infrared_active_lines": 18, "strongest_line_cm-1": 815, "its_intensity_km_per_mol": 1770, "total_intensity_km_per_mol": 4212, "highest_polar_longitudinal_frequency_cm-1": 970, "lines": [{"frequency_cm-1": 20, "symmetry": "E (⊥ c)", "relative_intensity": 0, "raman_active": true, "kinetic_energy": "F 89%", "motion": "turns PF₆ groups"}, {"frequency_cm-1": 67, "symmetry": "A2", "relative_intensity": null, "raman_active": false, "kinetic_energy": "F 100%", "motion": "turns PF₆ groups"}, {"frequency_cm-1": 72, "symmetry": "B1", "relative_intensity": null, "raman_active": true, "kinetic_energy": "F 100%", "motion": "turns PF₆ groups"}, {"frequency_cm-1": 75, "symmetry": "E (⊥ c)", "relative_intensity": 0, "raman_active": true, "kinetic_energy": "F 77%", "motion": "shifts PF₆ groups"}, {"frequency_cm-1": 106, "symmetry": "E (⊥ c)", "relative_intensity": 0, "raman_active": true, "kinetic_energy": "F 98%", "motion": "turns PF₆ groups"}, {"frequency_cm-1": 112, "symmetry": "A1", "relative_intensity": null, "raman_active": true, "kinetic_energy": "F 76%, P 24%", "motion": "shifts PF₆ groups"}, {"frequency_cm-1": 147, "symmetry": "E (⊥ c)", "relative_intensity": 10, "raman_active": true, "kinetic_energy": "Sr 62%, F 33%"}, {"frequency_cm-1": 166, "symmetry": "B2 (∥ c)", "relative_intensity": 4, "raman_active": true, "kinetic_energy": "Sr 76%, F 18%"}, {"frequency_cm-1": 298, "symmetry": "E (⊥ c)", "relative_intensity": 0, "raman_active": true, "kinetic_energy": "F 100%", "motion": "bends PF₆ groups"}, {"frequency_cm-1": 313, "symmetry": "A2", "relative_intensity": null, "raman_active": false, "kinetic_energy": "F 100%", "motion": "bends PF₆ groups"}, {"frequency_cm-1": 316, "symmetry": "B1", "relative_intensity": null, "raman_active": true, "kinetic_energy": "F 100%", "motion": "bends PF₆ groups"}, {"frequency_cm-1": 329, "symmetry": "E (⊥ c)", "relative_intensity": 0, "raman_active": true, "kinetic_energy": "F 100%", "motion": "bends PF₆ groups"}, {"frequency_cm-1": 460, "symmetry": "E (⊥ c)", "relative_intensity": 0, "raman_active": true, "kinetic_energy": "F 100%", "motion": "bends PF₆ groups"}, {"frequency_cm-1": 472, "symmetry": "A1", "relative_intensity": null, "raman_active": true, "kinetic_energy": "F 98%", "motion": "bends PF₆ groups"}, {"frequency_cm-1": 472, "symmetry": "B2 (∥ c)", "relative_intensity": 0, "raman_active": true, "kinetic_energy": "F 98%", "motion": "bends PF₆ groups"}, {"frequency_cm-1": 474, "symmetry": "E (⊥ c)", "relative_intensity": 0, "raman_active": true, "kinetic_energy": "F 100%", "motion": "bends PF₆ groups"}, {"frequency_cm-1": 502, "symmetry": "A1", "relative_intensity": null, "raman_active": true, "kinetic_energy": "F 99%", "motion": "stretches P–F antisymmetrically"}, {"frequency_cm-1": 531, "symmetry": "B2 (∥ c)", "relative_intensity": 12, "raman_active": true, "kinetic_energy": "F 91%", "motion": "stretches P–F antisymmetrically"}, {"frequency_cm-1": 537, "symmetry": "E (⊥ c)", "relative_intensity": 8, "raman_active": true, "kinetic_energy": "F 83%, P 17%", "motion": "bends PF₆ groups"}, {"frequency_cm-1": 548, "symmetry": "B2 (∥ c)", "relative_intensity": 9, "raman_active": true, "kinetic_energy": "F 81%, P 19%", "motion": "bends PF₆ groups"}, {"frequency_cm-1": 558, "symmetry": "A2", "relative_intensity": null, "raman_active": false, "kinetic_energy": "F 100%", "motion": "stretches P–F antisymmetrically"}, {"frequency_cm-1": 558, "symmetry": "E (⊥ c)", "relative_intensity": 12, "raman_active": true, "kinetic_energy": "F 80%, P 20%", "motion": "bends PF₆ groups"}, {"frequency_cm-1": 559, "symmetry": "B1", "relative_intensity": null, "raman_active": true, "kinetic_energy": "F 100%", "motion": "stretches P–F antisymmetrically"}, {"frequency_cm-1": 560, "symmetry": "A1", "relative_intensity": null, "raman_active": true, "kinetic_energy": "F 83%, P 17%", "motion": "bends PF₆ groups"}, {"frequency_cm-1": 710, "symmetry": "B2 (∥ c)", "relative_intensity": 5, "raman_active": true, "kinetic_energy": "F 97%", "motion": "stretches P–F"}, {"frequency_cm-1": 716, "symmetry": "A1", "relative_intensity": null, "raman_active": true, "kinetic_energy": "F 96%", "motion": "stretches P–F symmetrically"}, {"frequency_cm-1": 815, "symmetry": "E (⊥ c)", "relative_intensity": 100, "raman_active": true, "kinetic_energy": "P 58%, F 42%", "motion": "stretches P–F antisymmetrically"}, {"frequency_cm-1": 832, "symmetry": "E (⊥ c)", "relative_intensity": 28, "raman_active": true, "kinetic_energy": "P 60%, F 40%", "motion": "stretches P–F antisymmetrically"}, {"frequency_cm-1": 899, "symmetry": "B2 (∥ c)", "relative_intensity": 49, "raman_active": true, "kinetic_energy": "F 54%, P 46%", "motion": "stretches P–F antisymmetrically"}, {"frequency_cm-1": 923, "symmetry": "A1", "relative_intensity": null, "raman_active": true, "kinetic_energy": "P 51%, F 49%", "motion": "stretches P–F antisymmetrically"}]}, "structure": {"cell": {"a": 5.287, "c": 7.304}, "sites": [["Sr", "1a", 0, 0, 0], ["P", "2g", 0, 0.5, 0.2646], ["F", "2g", 0, 0.5, 0.0315], ["F", "2g", 0, 0.5, 0.4773], ["F", "8l", 0.2143, 0.2824, 0.2514]], "relaxed_in": "r²SCAN+rVV10", "starting_structure": "a calculated one, made by putting other elements into a structure from the Materials Project or the Crystallography Open Database and relaxing it with the learned potential PET-OMat"}, "ground_state": {"method": "r²SCAN+rVV10", "program": "dft", "energy_above_hull_meV_per_atom": 3, "magnetic_order": "none"}, "notes_on_the_results": {"notes": ["The Born charges, as means over directions and each element's atoms, are 2.37 for Sr, 3.73 for P and −0.82 for F. A line's dipole needn't follow from the mean Born charges, since their principal values run from −1.20 to −0.49 for F.", "The polar mode at 20 cm⁻¹ is so soft that a small error in the forces would move it far.", "The lowest vibration at Γ, at 20 cm⁻¹, is too near zero to tell whether the crystal would distort."]}, "run_times": {"this_property": ["r²SCAN+rVV10 finite-difference Γ-point phonons with their ground state (15 atoms, 54 k-points): 35 s on 16 vCPUs (AMD EPYC).", "r²SCAN DFPT permittivity and Born charges with their ground state (15 atoms, 54 k-points, further k-points of its own for the field's response): 12 s on 16 vCPUs (AMD EPYC).", "Together these used 13 vCPU-minutes."]}}